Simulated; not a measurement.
{"formula": "Cs2Pb2Ti2O7", "space_group": "P-3m1", "property": "relaxed structure and formation energy", "method": {"name": "r²SCAN", "program": "dft", "known_error": "On oxides and halides in our tests, it missed measured formation enthalpies by 0.07 eV per atom and volumes by 1% on average. Its competing phases and elements may have used any of our builds. Put on one zero, their energies agreed within 0.13 meV per atom in nine of ten, but about one magnetic run in fifty ended in another state."}, "notes": ["A learned potential took the relaxation's first steps, and DFT finished it. No distortion of lower symmetry was looked for, except any that an order of spins or orbitals brings, so the crystal may be unstable against one.", "The values with spin–orbit coupling rest on a further run, with no atom moved. All the others leave it out. In our tests on four compounds of Pb, formation energies lay 0.12 eV per atom below measured enthalpies on average without the coupling, and 0.03 below with it.", "The hull is built from a list of measured and predicted phases of these elements, in the same method. Most of those were relaxed by a learned potential and then loosely by DFT, which in a few left the potential's cell as it was.", "In our tests the cohesive energies of 22 transition metals missed by 0.4 eV per atom on average, and a compound carries its elements' errors in proportion.", "Without spin–orbit coupling, which lowers free atoms of Tl, Pb, Bi and Po, the cohesive energy is too high.", "A label such as O1 counts that element's sites, in the structure's order.", "The formation energy is relative to bcc Cs, fcc Pb, ω-Ti (lower in r²SCAN than its usual form) and O₂ molecules.", "Our list of phases has no other structure of this formula, so none was compared.", "In a wide-gap oxide of Ti, V, Nb, Ta, Mo or W, the gap in r²SCAN is typically 0 to 15% below the measured edge of absorption, by our tests.", "With spin–orbit coupling a gap in r²SCAN is usually too narrow, so it needn't be nearer the real one than the gap without."], "values": {"formation_energy_eV_per_atom": -2.414, "energy_above_hull_meV_per_atom": 0, "cohesive_energy_eV_per_atom": 5.2, "band_gap_eV": 3.85, "gap_is_direct": false, "least_direct_gap_eV": 3.99, "density_g_per_cm3": 5.32, "volume_Å3_per_atom": 21.33, "magnetic_order": "none", "formation_energy_with_spin_orbit_eV_per_atom": -2.379, "band_gap_with_spin_orbit_eV": 3.66, "least_direct_gap_with_spin_orbit_eV": 3.67, "dimensions_of_bonding": 3, "is_polar": false, "nearest_neighbours_Å": {"Ti–O": 1.81, "Pb–O": 2.2, "Cs–O": 3.24}, "neighbours": {"Cs": "9 O at 3.24 Å", "Pb": "3 O at 2.20 Å [PbO₃ trigonal pyramid]", "Ti": "4 O (3 at 1.81 and 1 at 1.84 Å) [TiO₄ tetrahedron]", "O1": "2 Ti at 1.84 Å (180° apart)", "O2": "1 Ti at 1.81 Å, 1 Pb at 2.20 Å (Ti–O–Pb 126°) and 3 Cs at 3.24 Å"}, "shortest_distances_of_other_pairs_Å": {"Pb–Ti": 3.58, "Ti–Ti": 3.68, "Cs–Cs": 3.86, "Cs–Ti": 3.9, "Cs–Pb": 3.98}, "lowest_mixture_of_other_formulas": [{"formula": "Cs2Ti2O5", "space_group": "C2/m", "share_of_atoms": 0.692, "formation_energy_eV_per_atom": -2.9, "structure_is_by_analogy": true}, {"formula": "PbO", "space_group": "P4/nmm", "share_of_atoms": 0.308, "formation_energy_eV_per_atom": -1.248, "structure_is_from": "the Materials Project"}], "energy_above_that_mixture_meV_per_atom": -22}, "structure": {"cell": {"a": 6.086, "c": 8.642}, "sites": [["Cs", "2d", "1/3", "2/3", 0.4082], ["Pb", "2d", "1/3", "2/3", 0.8685], ["Ti", "2c", 0, 0, 0.2132], ["O", "1a", 0, 0, 0], ["O", "6i", 0.163, 0.837, 0.7208]], "relaxed_in": "r²SCAN", "before_relaxation": {"source": "a guess, made by putting other elements into another crystal's structure, and relaxing or resizing it with learned potentials", "space_group": "P-3m1", "cell": {"a": 6.088, "c": 8.618}, "sites": [["Cs", "2d", "1/3", "2/3", 0.4036], ["Pb", "2d", "1/3", "2/3", 0.867], ["Ti", "2c", 0, 0, 0.2146], ["O", "1a", 0, 0, 0], ["O", "6i", 0.1629, 0.8371, 0.7191]]}}, "notes_on_the_results": {"notes": ["Through its 3 O, Pb shares corners with 3 Ti. Through its 4 O, Ti shares corners with 3 Pb and 1 Ti (Ti–O–Ti 180°). That count leaves out Cs.", "The relaxed crystal is itself among the listed phases, one built by analogy with a form of Cs₂Pb₂Ge₂O₇.", "No moments survive from a start with parallel spins.", "The band gap is indirect, from Γ to K. The least direct gap lies at Γ."]}, "run_times": {"relaxation_and_ground_state": ["The learned potential PET-MAD, first guess at the structure, which DFT may not use (13 atoms): 11 s on 4 vCPUs (AMD EPYC).", "r²SCAN single point, 3 runs (13 atoms): from 8 s (36 k-points) to 14 s (144 k-points) on 4 vCPUs (AMD EPYC), summing to 32 s.", "r²SCAN relaxation (13 atoms, 36 k-points, 6 steps): 11 s on 4 vCPUs (AMD EPYC).", "r²SCAN single point with band energies, 2 runs (13 atoms, 36 k-points): 7 s (bands at 8 k-points) and 20 s (bands at 47 k-points) on 4 vCPUs (AMD EPYC).", "r²SCAN+SOC single point with band energies, 2 runs (13 atoms, 36 k-points): 9 s (bands at 10 k-points) and 11 s (with a search for the band edges over many further k-points) on 16 vCPUs (AMD EPYC).", "Together these used 11 vCPU-minutes."]}}